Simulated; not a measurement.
{"formula": "Rb6GeBr8", "space_group": "R-3", "property": "Bader charges", "method": {"name": "r²SCAN+rVV10, with Bader's analysis of the density", "program": "our DFT code", "known_error": "In our tests on over 100 crystals, our DFT code's and VASP's mean charges of an element differed by 0.01 e in the median, and by about 0.3 e at most, in perchlorates, where our DFT code's match a calculation with all the electrons."}, "notes": ["Sites are numbered by element in the order of the structure's list, and are given only where an element's atoms differ by 0.05 e or more.", "A Bader charge is not an oxidation state: in a salt it's usually smaller, and in an alloy it also counts how the atoms share the space.", "Our own script averages the atoms' charges, and gives any maximum of the density on a bond between two like atoms of a non-metal or metalloid to those atoms.", "The remaining notes are on the crystal's structure and ground state.", "The gap of a halide in r²SCAN+rVV10 is typically 25 to 35% too narrow, by our tests."], "structure": {"cell": {"a": 9.857, "c": 19.663}, "sites": [["Rb", "18f", 0.0181, 0.4057, 0.9196], ["Ge", "3a", 0, 0, 0], ["Br", "6c", 0, 0, 0.3449], ["Br", "18f", 0.0087, 0.2413, 0.0825]], "relaxed_in": "r²SCAN+rVV10", "starting_structure": "a calculated one from the Alexandria database"}, "values": {"mean_charges_e": {"Rb": 0.84, "Ge": 1.01, "Br": -0.76}, "charges_of_unlike_sites_e": {"Br1": -0.83, "Br2": -0.73}, "mean_basin_volumes_Å3": {"Rb": 28.2, "Ge": 18.1, "Br": 41.9}}, "ground_state": {"method": "r²SCAN+rVV10", "program": "our DFT code", "energy_above_hull_meV_per_atom": 33, "magnetic_order": "none"}, "notes_on_the_results": {"notes": ["The basins leave out 5% of the cell, where the density is under 0.001 electrons per bohr³."]}, "run_times": {"this_property": ["Our DFT code, r²SCAN+rVV10 single point with Bader charges (15 atoms, 80 k-points): 11 s on 16 vCPUs (Intel Xeon)."]}}